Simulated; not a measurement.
{"formula": "Sc3Cu2Ga9", "space_group": "Immm", "property": "orbital make-up of the electronic states", "method": {"name": "r²SCAN, with Löwdin's projections of the states", "program": "our DFT code", "known_error": "In our tests on 61 crystals, our DFT code and VASP agreed within 0.05 eV on a centre and 1 point on a share nine times in ten, but another choice of orbitals often changes a share by 10 to 60% of itself, and typically moves a centre by 0.1 eV, or by 0.3 for an early metal's d and 0.7 for a metal's p."}, "notes": ["Our DFT code projects the states on free atoms' orbitals, made orthogonal by Löwdin's method, and our own script averages over energy, so counts and shares are approximate.", "A shell's centre is the mean energy of the middle 80% of its filled states, over all its element's atoms, and its marks are the means around their 10% and 90% points. Its count includes its share of the bonds, so a formally empty shell has one too.", "Energies are from the Fermi level, and states are counted down to −12 eV, or −17 for Sc 3d, Ga 4s and Ga 4p. A shell may have gaps between its marks, so its centre is a mean and needn't be a level. Weight in a distant band can pull a mark far out, and the centre too.", "Densities of states are of both spins, and are converged to about 5%, except beside narrow peaks and in dips. Those at the Fermi level are averaged over about 0.1 eV, so beside a steep edge they take in its tail.", "The rest of the states lies in shells that aren't named, such as most elements' outer s, or in no orbital, as between the atoms. Most metals' empty p shells aren't projected on, so their neighbours' counts and shares take in part of that weight.", "The d shell of Sc is wide enough to take in part of the neighbours' states, so its weight in the filled states and at the Fermi level can be too high."], "structure": {"cell": {"a": 4.007, "b": 9.767, "c": 11.736}, "sites": [["Sc", "2a", 0, 0, 0], ["Sc", "4i", 0, 0, 0.3168], ["Cu", "4h", 0, 0.2082, 0.5], ["Ga", "2d", 0.5, 0, 0.5], ["Ga", "8l", 0, 0.2828, 0.1336], ["Ga", "8l", 0, 0.3748, 0.3423]], "relaxed_in": "r²SCAN", "starting_structure": "a calculated one from the Alexandria database"}, "values": {"filled_shells": {"Sc 3d": {"electrons_per_atom": 1.9, "centre_eV": -2.0, "lower_mark_eV": -6.3, "upper_mark_eV": -0.3}, "Cu 3d": {"electrons_per_atom": 9.7, "centre_eV": -3.93, "lower_mark_eV": -4.8, "upper_mark_eV": -2.9}, "Ga 4s": {"electrons_per_atom": 1.0, "centre_eV": -7.3, "lower_mark_eV": -10.7, "upper_mark_eV": -2.4}, "Ga 4p": {"electrons_per_atom": 2.3, "centre_eV": -4.03, "lower_mark_eV": -8.9, "upper_mark_eV": -1.2}}, "states_at_the_fermi_level_per_eV_per_atom": 0.38, "mean_states_per_eV_per_atom_in_ranges_from_the_fermi_level": {"−1.5 to 0 eV": 0.33, "−0.3 to 0 eV": 0.32, "0 to 0.3 eV": 0.34, "0 to 1.5 eV": 0.4}, "shares_at_the_fermi_level_percent": {"Sc 3d": 51, "Ga 4p": 29, "Ga 4s": 10, "Cu 3d": 4, "the rest": 5}, "states_at_the_fermi_level_per_eV_per_atom_of_its_element": {"Sc 3d": 0.91, "Cu 3d": 0.12, "Ga 4s": 0.061, "Ga 4p": 0.17}}, "ground_state": {"method": "r²SCAN", "program": "our DFT code", "energy_above_hull_meV_per_atom": 26, "magnetic_order": "none"}, "notes_on_the_results": {"notes": ["Within 1.5 eV of the Fermi level the density of states, per eV and atom and averaged over about 0.1 eV, is highest (0.63) at the upper end of that range. Within 1.5 eV of the Fermi level it is lowest (0.25) at +0.45 eV."]}, "run_times": {"this_property": ["Our DFT code, r²SCAN single point with density of states (14 atoms, 10×10×10 k-mesh, 18×18×18 k-mesh for the density of states): 2.8 min on 16 vCPUs (Intel Xeon)."]}}